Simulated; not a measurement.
{"material": "amorphous Si₄₄Al₄₀Ta₁₆ oxide", "family": "silicate, aluminate and oxynitride glasses", "design": {"Al": 40, "Mg": 0, "Sr": 0, "La": 0, "Y": 0, "Sc": 0, "Ta": 16, "Ti": 0, "nitrogen": 0}, "nominal_atomic_percent": {"Si": 15.28, "Al": 13.89, "Ta": 5.56, "O": 65.28}, "method": "A learned potential (a NEP fitted to r²SCAN) cooled 16 melts of about 401 atoms from 3624 K at 7 K/ps in LAMMPS. Anions were kept from pairing in the melts, and any percentage of N in the name is of the anions. The densities and neighbours are the potential's, at 300 K, over the 16 that stayed amorphous. The mean coordination counts the anions around a cation, which lie within 2.4 Å of Al, 2.1 Å of Si and 2.6 Å of Ta. The neighbours are counted in the same way. The rest are means over small cells, which the potential quenched faster. r²SCAN in the DFT code relaxed the atoms without spin, in a cell whose volume the potential had set, and HSE06 was run on the result. A gap lies between a cell's highest filled and lowest empty levels at Γ, so tail and defect states count. The formation energy is from the elements' crystals and O₂ and N₂ molecules, with no correction. The quench is many orders of magnitude faster than any real melt's, and the glass has no hydrogen or pores, so a deposited film may be denser or lighter. This composition may crystallise or unmix when it is really melted.", "check_against_measurements": {"summary": "This method's density was compared with 56 measurements on bulk silicate, aluminate and oxynitride glasses, of which 23 were new after the potential's last refit. It was 4% low on average and 11% low at worst, in the only glass with Ta, and a change between two glasses was off by 3.7% (root mean square). Only one glass had Ti, and every one with nitrogen also had Mg, Sr, Sc, Y or La. The number density is the same quantity over the known mean mass, so it has the same errors. No deposited film was compared, and nor was any gap, formation energy or coordination number.", "properties": {"density": {"bar": "met", "least_change_taken_as_resolved": "8%"}, "number density": {"bar": "met", "least_change_taken_as_resolved": "8%"}}}, "density_g_per_cm3": {"mean": 3.312, "standard_error": 0.017}, "atoms_per_nm3": {"mean": 69.915, "standard_error": 0.367}, "mean_coordination": {"mean": 4.281, "standard_error": 0.009}, "formation_energy_ev_per_atom": {"mean": -2.975, "standard_error": 0.004}, "r2scan_gap_ev": {"mean": 3.908, "standard_error": 0.234}, "hse06_gap_ev": {"mean": 5.103, "standard_error": 0.238}, "each_glass_density_g_per_cm3": [3.328, 3.291, 3.365, 3.369, 3.356, 3.287, 3.271, 3.412, 3.326, 3.242, 3.348, 3.403, 3.271, 3.342, 3.202, 3.171], "neighbours": {"Al": {"O": {"number": 4.247, "distance_angstrom": 1.802}}, "Si": {"O": {"number": 4.007, "distance_angstrom": 1.629}}, "Ta": {"O": {"number": 5.118, "distance_angstrom": 1.966}}}, "small_cells": {"asked": 6, "relaxed": 6, "with_hse06": 6, "whose_relaxation_ended_early": 0, "with_crystalline_order": 0}, "run_times": ["a learned potential's quench at 7 K/ps in LAMMPS, 4 melts to a run, 4 runs (400 to 401 atoms): 3,946 to 4,149 s each on 4 vCPUs (AMD EPYC).", "a learned potential's quench of 6 small cells in LAMMPS (81 atoms): 197 s on 4 vCPUs (AMD EPYC).", "r²SCAN relaxation, 6 runs (81 to 83 atoms): 35 to 83 s each on 16 vCPUs (AMD EPYC, Intel Xeon).", "r²SCAN single point, 6 runs (81 to 83 atoms): 5 to 13 s each on 16 vCPUs (AMD EPYC, Intel Xeon).", "HSE06 single point, 6 runs (81 to 83 atoms): 11 to 28 s each on 16 vCPUs (AMD EPYC)."]}